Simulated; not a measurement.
{"fragment": "N", "formula": "N", "face": "TiSi(210)", "about": "Part of a network of reactions for the thermal atomic layer deposition of TiSi on itself. The slab was cut from the crystal at rev-vdW-DF2's lattice (a = 6.520, b = 3.632, c = 4.994 Å), and is 8.2 Å thick, with its lowest 56% of atoms held and Si outermost. In rev-vdW-DF2 it had the lowest surface energy of 38 endings of 9 low-index faces that aren't polar, each in its smallest cell, at chemical potentials midway between those of the film's equilibria with its two neighbouring solids. In rev-vdW-DF2's tests of this slab with Cl, CO and an adatom, a finer k-mesh than the energies' moved an energy of adsorption by up to 0.005 eV (0.3%), a wider cell (where the site was the same) by 0.006 eV (0.4%), and more held layers by 0.03 eV (1.6%), where the percentages are of those energies' mean size.", "method": "Plane-wave PAW DFT. rev-vdW-DF2 made the structures and vibrations, from starts that learned potentials proposed, and r²SCAN+rVV10, optB88-vdW and RPBE are single points on those structures. optB88-vdW is close kin to rev-vdW-DF2, so their agreement shows little, and RPBE has no dispersion, so it binds large fragments too weakly. A star marks what is adsorbed. Each fragment is alone in its cell on a clean face, where a film that grows is crowded and rough. Energies are electronic, with no zero-point energy unless they say so. The slab is Ti32Si32, with its lowest 36 atoms held, in a cell of 0.97 nm² by 22.5 Å, with a dipole correction. Its k-mesh is 2×2 shifted for structures and 3×3 shifted for energies, which are extrapolated from a Gaussian smearing of 0.2 eV. Each energy had a search for lower electronic states. rev-vdW-DF2's also tested for a magnet, and the other methods have spin only where it found one. Free molecules and solids were relaxed in rev-vdW-DF2 too, in cells and meshes of their own, and each method has one cutoff for them and the slab. Atoms count as bonded within 1.22 times the sum of their covalent radii plus 0.1 Å, and hollows of different stacking aren't told apart. Wavenumbers are with the slab held still, so by the reduced mass the stretch of a bond to one of its atoms is too low, by up to about half where that atom is much the lighter.", "search": "The learned potential PET-MAD relaxed 32 starts, which were made by docking it at random sites. Another learned potential relaxed 48 more starts. DFT relaxed 2 of the proposed structures.", "known_errors": ["Against 9 binding energies of H, O and small molecules on Ru, Rh and Ir, derived from measurements, the mean absolute error was 0.33 eV (29% of the mean size) in rev-vdW-DF2, 0.49 (43%) in r²SCAN+rVV10, 0.33 (29%) in optB88-vdW and 0.29 (25%) in RPBE. In rev-vdW-DF2, all of them were too strong. RPBE's error is mostly that of NH₃ and two alkanes, which it binds too weakly or not at all. In rev-vdW-DF2, 7 differences between them of over 0.2 eV (0.61 on average) were 25% off, and 100% had the right sign. So rev-vdW-DF2 missed our pass mark (0.2 eV and 25%, with differences under 50% off and 85% right in sign). Trends between faces are barely tested. No measured case had a halogen, a precursor or a large ligand, or was on Mo or a compound.", "A random 75 early fragments were searched again, about three times as hard and from another seed. In rev-vdW-DF2 that found a state over 0.1 eV lower (3% of a mean formation energy) in 6 of them, by at most 0.8 eV. The larger ones among them had had about 50 to 65 starts on PET-MAD, where later ones have 112."], "formation_energy_eV": {"reaction": "NH3(g) → N* + 1.5 H2(g)", "rev-vdW-DF2": -0.37, "r²SCAN+rVV10": -0.29, "optB88-vdW": -0.47, "RPBE": 0.08, "range": "0.55 eV, 182% of their mean size (0.18 eV without RPBE)", "signs": "differ, but only by RPBE's"}, "in_rev-vdW-DF2": {"bonded": "N to 1 Si and 2 Ti", "bonds_to_the_slab_Å": {"N1–Si(s)": [1.77], "N1–Ti(s)": [1.91, 1.98]}, "bader_charge_e": -1.7, "work_function_eV": {"clean": 4.59, "with_it": 4.75}, "d_band_centre_of_the_bonded_atoms_when_clean_eV": 1.05, "largest_move_of_a_slab_atom_Å": 0.18, "wavenumbers_cm-1": "414 497 545", "poses_and_their_eV_above_it_on_the_structures_mesh": [["N to 1 Si and 2 Ti", 0.0], ["N to 1 Si and 2 Ti", 0.21]], "structure_Å": "N1 0.00 0.00 0.58; Ti(s) 1.08 -1.03 -0.72; Ti(s) -1.66 0.18 -0.34; Si(s) 0.49 1.63 0.07"}, "run_times": ["a search for a fragment's poses with the learned potential PET-MAD (65 atoms): 57 s on 16 vCPUs (AMD EPYC).", "relaxations with a learned potential, and not DFT (65 atoms): 4 s on one shared H100.", "rev-vdW-DF2 relaxation of a slab, 3 runs (64 to 65 atoms): 36 to 52 s each on 16 vCPUs (AMD EPYC, Intel Xeon).", "rev-vdW-DF2 single point on a slab, with a search for lower electronic states, 3 runs (64 to 65 atoms): 15 to 500 s each on 16 vCPUs (AMD EPYC, Intel Xeon).", "r²SCAN+rVV10 single point on a slab, with a search for lower electronic states, 2 runs (64 to 65 atoms): 83 to 273 s each on 16 vCPUs (AMD EPYC, Intel Xeon).", "optB88-vdW single point on a slab, with a search for lower electronic states, 2 runs (64 to 65 atoms): 37 s each on 16 vCPUs (AMD EPYC, Intel Xeon).", "RPBE single point on a slab, with a search for lower electronic states, 2 runs (64 to 65 atoms): 58 to 74 s each on 16 vCPUs (Intel Xeon).", "rev-vdW-DF2 force constants of an adsorbate by finite differences in the DFT code (65 atoms): 63 s on 16 vCPUs (AMD EPYC)."]}